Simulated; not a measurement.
{"formula": "Sr6RhSb2", "space_group": "P-62m", "property": "orbital make-up of the electronic states", "method": {"name": "r²SCAN+rVV10, with Löwdin's projections of the states", "program": "our DFT code", "known_error": "In our tests on 61 crystals, our DFT code and VASP agreed within 0.05 eV on a centre and 1 point on a share nine times in ten, but another choice of orbitals often changes a share by 10 to 60% of itself, and typically moves a centre by 0.1 eV, or by 0.3 for an early metal's d and 0.7 for a metal's p."}, "notes": ["Our DFT code projects the states on free atoms' orbitals, made orthogonal by Löwdin's method, and our own script averages over energy, so counts and shares are approximate.", "The values leave out spin–orbit coupling.", "The remaining notes are on the crystal's structure and ground state.", "r²SCAN+rVV10 can give a metal moments that are too large, or that the real one lacks, and can choose the wrong order."], "caution": "Some of these results are doubtful; see the notes after them.", "structure": {"cell": {"a": 8.703, "c": 4.754}, "sites": [["Sr", "3f", 0.4078, 0, 0], ["Sr", "3g", 0.7571, 0, 0.5], ["Rh", "1a", 0, 0, 0], ["Sb", "2d", "1/3", "2/3", 0.5]], "relaxed_in": "r²SCAN+rVV10", "starting_structure": "a calculated one from the Alexandria database"}, "values": {"filled_shells": null, "shares_at_the_fermi_level_percent": null}, "ground_state": {"method": "r²SCAN+rVV10", "program": "our DFT code", "energy_above_hull_meV_per_atom": 57, "magnetic_order": "antiferromagnetic"}, "notes_on_the_results": {"notes": ["A run for this analysis departs from the ground state's: a moment differs by 0.33 μB. So one of the two isn't converged, or they are in different states. For that reason its figures, which follow, don't count as the crystal's values. Filled states per atom, of the shells that this analysis covers, with their centre, and in brackets their mean energies around the 10% and the 90% mark: Rh 4d, 9.0 electrons at −1.57 eV (−1.80 to −1.46); Sb 5s, 1.8 electrons at −9.23 eV (−9.43 to −7.85); Sb 5p, 4.9 electrons at −2.41 eV (−3.28 to −1.42). Energies are from the Fermi level, and states are counted down to −12 eV, or −17 for Sb 5s and Sb 5p. A shell may have gaps between its marks, and a little weight in a distant band can pull either one far out.", "A run for this analysis departs from the ground state's: a moment differs by 0.33 μB. So one of the two isn't converged, or they are in different states. For that reason its figures, which follow, don't count as the crystal's values. States at the Fermi level, per eV and per atom of each element: Sr 4d 0.503, Rh 4d 0.154, Sb 5s 0.014 and Sb 5p 0.178. So the states there are 59% Sr 4d, 3% Rh 4d, 1% Sb 5s, 7% Sb 5p and 31% in other orbitals. The d shell of Sr is wide enough to take in part of its neighbours' states, so its share can be too high. All the states, of both spins, per eV and atom: 0.570 at the Fermi level. Below it they average 0.670 over 0.3 eV and 0.420 over 1.5 eV, and above it 0.686 and 0.857. Within 1.5 eV of the Fermi level, and averaged over about 0.1 eV, that density is highest (3.77) at the lower end of that range. Unaveraged, it is under 0.002, as in a gap or a very light band, from about −1.18 to −0.73 eV.", "The remaining notes are on the crystal's structure and ground state.", "The ground state leaves out spin–orbit coupling, which is strong on Rh, and can change or remove the moments, and with them the order and any gap."]}, "run_times": {"this_property": ["Our DFT code, r²SCAN+rVV10 single point with density of states, 8 runs (18 atoms, 567-point k-mesh for the density of states, spin-polarised): from 2.1 min to 4.9 min (both of those: 100 k-points) on 16 vCPUs, summing to 26 min.", "Of these, the runs added for the analysis of the shells (methods run: r²SCAN+rVV10) used 3.2 vCPU-hours.", "Of these, the runs added for the analysis of the Fermi level (methods run: r²SCAN+rVV10) used 3.9 vCPU-hours.", "A calculation may also rest on runs that weren't added for it."]}}